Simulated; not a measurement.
{"formula": "SmMn4Al8", "space_group": "I4/mmm", "property": "Bader charges", "method": {"name": "r²SCAN, with Bader's analysis of the density", "program": "our DFT code", "known_error": "In our tests on ten compounds of lanthanides with 4f in the core, our DFT code's charge on the lanthanide was 0.03 to 0.08 e higher than VASP's, and no other element's differed by more."}, "notes": ["Sites are numbered by element in the order of the structure's list, and are given only where an element's atoms differ by 0.05 e or more.", "A Bader charge is not an oxidation state: in a salt it's usually smaller, and in an alloy it also counts how the atoms share the space.", "Our own script averages the atoms' charges, and gives any maximum of the density on a bond between two like atoms of a non-metal or metalloid to those atoms.", "Electrons between the atoms, as in an electride, count as an atom's unless the density has a maximum there.", "The remaining notes are on the crystal's structure and ground state.", "Sm is calculated as trivalent, with its 4f electrons held in the core, so their moment and levels are left out. Its PAW file is pslibrary's, regenerated with an added f projector that was set by agreement with VASP.", "A non-collinear magnetic order, of which none was calculated, may be lower.", "r²SCAN can give a metal moments that are too large, or that the real one lacks, and can choose the wrong order."], "caution": "The crystal's structure or ground state is in some doubt; see the notes after the results.", "values": {"mean_charges_e": {"Sm": 1.36, "Mn": -1.07, "Al": 0.36}, "charges_of_unlike_sites_e": {"Al1": 0.31, "Al2": 0.42}, "mean_basin_volumes_Å3": {"Sm": 18.3, "Mn": 18.1, "Al": 14.2}}, "structure": {"cell": {"a": 8.939, "c": 5.104}, "sites": [["Sm", "2a", 0, 0, 0], ["Mn", "8f", 0.25, 0.25, 0.25], ["Al", "8i", 0.3434, 0, 0], ["Al", "8j", 0.2774, 0.5, 0]], "relaxed_in": "r²SCAN", "starting_structure": "a calculated one from the Materials Project"}, "ground_state": {"method": "r²SCAN", "program": "our DFT code", "energy_above_hull_meV_per_atom": 0, "magnetic_order_without_4f_moments": "antiferromagnetic"}, "notes_on_the_results": {"notes": ["The remaining notes are on the crystal's structure and ground state.", "Against the structure on which the magnetic orders were first compared, the lowest one's relaxation strains the crystal by up to 2.1%."]}, "run_times": {"this_property": ["Our DFT code, r²SCAN single point with Bader charges (26 atoms, 250 k-points, spin-polarised): 50 s on 16 vCPUs (AMD EPYC)."]}}